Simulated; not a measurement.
{"formula": "AgMgF4", "space_group": "P2_1/c", "property": "refractive index and optical absorption", "method": {"name": "r²SCAN by independent particles, moved to HSE06's gap, without excitons, local fields, phonons or spin–orbit coupling", "program": "dft", "known_error": "We have no test on magnets, and in our tests on 54 other crystals with direct gaps over 1.2 eV, it missed the refractive index measured below the gap by 3% on average."}, "notes": ["The onsets share the error of HSE06's gap. We have no test on such magnets, and in our tests on 44 magnetic insulators of 3d metals HSE06 missed the measured gap by 0.7 eV on average.", "The remaining notes are on the crystal's structure and ground state.", "r²SCAN can choose the wrong magnetic order, or give one to a crystal that really has none."], "caution": "Some of these results are doubtful; see the notes after them.", "values": {"refractive_index_at_long_wavelengths": 1.64, "electronic_permittivity": 2.69, "refractive_index_at_589_nm": 1.71, "refractive_index_at_589_nm_by_polarisation": {"at 28° from c": 1.66, "at 11° from a": 1.7, "along b": 1.77}, "birefringence_at_long_wavelengths": 0.095, "birefringence_at_589_nm": 0.114, "abbe_number": 8.0, "onset_of_direct_absorption_at_1_per_μm_eV": 2.84, "onset_above_band_gap_eV": 0.01, "onset_of_direct_absorption_at_10_per_μm_eV": 3.04, "direct_absorption_at_589_nm_per_μm": 0, "efficiency_of_an_ideal_solar_cell_0.5_μm_thick_by_direct_absorption_percent": 6.2}, "structure": {"cell": {"a": 5.632, "b": 4.866, "c": 5.714, "beta": 106.59}, "sites": [["Ag", "2a", 0, 0, 0], ["Mg", "2d", 0.5, 0, 0.5], ["F", "4e", 0.1706, 0.1674, 0.4043], ["F", "4e", 0.3703, 0.7047, 0.6823]], "relaxed_in": "r²SCAN", "starting_structure": "a calculated one from the Alexandria database"}, "ground_state": {"method": "r²SCAN", "program": "dft", "energy_above_hull_meV_per_atom": 41, "magnetic_order": "antiferromagnetic"}, "notes_on_the_results": {"notes": ["Every transition is moved up by 1.77 eV, which makes the least direct gap 2.84 eV, as in HSE06. That is also its band gap, to within 0.02 eV.", "The transition across r²SCAN's least direct gap is forbidden or nearly so: its Kane energy 2|p|²/m is under 0.01 eV. No transition at that point up to 3.0 eV higher has a mean Kane energy of 1 eV.", "Some polarisation reaches 1 per μm at 2.84 eV, and at 2.96 eV all of them do, a spread of 0.11 eV. The first polarisation lies along c and the last at 41° from a, 67° apart.", "Up to 10 eV, the mean ε₂, smoothed, has peaks of 1.6 at 3.1 eV and 2.8 at 5.6 eV.", "Sunlight (AM1.5G) offers 2.9 mA/cm² above the band gap of 2.83 eV, of which a film 500 nm thick on a mirror, with no reflection at its front, absorbs 2.7. With only the radiative loss of a perfect absorber with that gap, a film's efficiency would be 6.2%. That is as uncertain as the absorption near the edge.", "The shift exceeds the gap that it corrects, so the strength of the absorption near the edge is uncertain. Where that absorption is strong, the index is uncertain too, even at long wavelengths. In a magnet one shift for all transitions is crude, and those within an ion's own shell, which colour many such crystals, are missing.", "The remaining notes are on the crystal's structure and ground state.", "Without a U, the gap in r²SCAN of a compound with moments on an open d shell can be several times too narrow."]}, "run_times": {"this_property": ["HSE06 single point with band energies (24 atoms, 30 k-points, bands at 4 k-points, spin-polarised): 92 s on 16 vCPUs (AMD EPYC).", "r²SCAN single point with independent-particle optics, 2 runs (24 atoms, 128 k-points, spin-polarised): 54 s (1 k-point for the optics, 31 empty bands) and 14 min (67 empty bands) on 16 vCPUs (AMD EPYC).", "Together these used 4.3 vCPU-hours."]}}